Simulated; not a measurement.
{"series": "XPS lines: O in place of the X (X is the site's own atom), at the dangling bond that H167 leaves in a stack of Al₂O₃ on Al₀.₂₅Ga₀.₇₅N(0001), and in stacks of the same bonding, by the channel's share of Al", "what_changes": "the channel's share of Al. The atom with the hole differs too, as each member says", "about": "These values are gathered from the members' own records, and the series may have further members that aren't given here. A pair of members is compared in the methods that have both. The methods disagree on it if two put it in opposite orders, each by more than any stated margin, and it's otherwise too close to tell if one is within that margin. Signs are counted likewise. A percentage is null where the mean size is within the margin. Agreement between methods doesn't show that they're right.", "quantities": [{"quantity": "the change that the defect makes in an atom's Ga 2p binding energy, in eV, with the defect in charge 0", "methods_and_checks": [{"for": ["0%: a dangling bond on N, backed by three Ga, with O in place of the N (built at H167 and N4), 1.2 Å into the GaN from interface 2: Ga22, bonded to the added O, with bonds to three N and one O"], "about": "XPS binding energies by ΔSCF in VASP 6.6.1, with plane waves to 420 eV and PAW potentials, in the screened hybrid HSE06, the meta-GGA r²SCAN and the GGA PBEsol, each self-consistent. A binding energy is the total energy with one core electron taken from one atom, less the ground state's, with the atoms held. The valence electrons relax about the hole. The hole is spherical and has no spin, and the other core electrons are frozen, so there are no multiplets, spin–orbit splittings, satellites or widths. The structures were relaxed beforehand in our DFT code's HSE06. The runs have the one k-point (¼, ¼, ¼). The electron leaves the cell, and the hole's periodic images are removed by this study's own solution of Komsa and Pasquarello's model, with the layers' calculated optical permittivities. That leaves a lone hole at its nearest interface, with the thick layer on each side going on for ever, and with any layer of under 8.5 Å between them as it is. No layer has free carriers. The defect has the lowest form that a search found near its site, from starts that were built by rule or proposed by learned potentials. It's named as it was built, and its bonds show what it became. Only a few of the added and near atoms have a hole. Most near ones were picked for a bond to an added atom or for the largest change of their potential in our DFT code, so they aren't typical. Each charge has the spin that a search for lower electronic states found in our DFT code, and keeps it with the hole. Of the charges that stayed at the defect, those given are up to three that HSE06 has lowest as the Fermi level crosses the gap of GaN, with the one at its top, and the neutral one of a bare O vacancy. None under −4 was tried, and those over +4 only for some impurities and added protons. The defect's own images are removed by that model too, with static permittivities, and its cell is lined up with the clean stack at the far atoms. Each binding energy is calculated as a difference from the same line in a gas. A shift uses no measured value. The valence edge of GaN is its bulk's, at the layer's middle in the clean stack, in each functional's own bands, and a crystal's includes spin–orbit coupling. Its distance from this cell's last filled level is our DFT code's, with r²SCAN's for PBEsol. A measurement from the Fermi level is higher by that level's height over the edge. Against measurements, this study's HSE06 values (r²SCAN's at metals) were off on average by 0.32 eV (28.4%) in 55 shifts of atoms at interfaces or defects (with the right sign in 50 of the 51 of 0.3 eV or more), 0.33 eV (12.1%) in 16 shifts between layers (with the right sign in 16 of the 16 of 0.3 eV or more) and 0.42 eV (42% of a typical shift of 1 eV) in 38 lines counted from another element's or from a metal's Fermi level. Our marks are 25% with nine right signs in ten for each of the first two groups, and 0.5 eV for the third. By those, the first misses. Without GeO₂'s values, whose miss led us to change Ge's PAW file, the first group was 0.29 eV (26.6%) off, and the first misses. 49 more measured values have no calculated one. A measured peak's assignment to a bonding is itself often inferred, and some were measured on another shell, as Ga's and Ge's 3d. Of the shifts in the first two groups, Ga's 6 were 0.39 eV (55%) off, too small. As a test of the frozen core, HSE06's shifts between gas molecules were set against all-electron ΔSCF in PySCF: Ga 2p was, on average over 2 shifts, 0.08 eV (5%) too large. Each value is one atom's, in one small model, and atoms of one bonding differ by a few tenths of an eV in a glass. The core is frozen but for the hole."}, {"for": ["25%: a dangling bond on N, backed by two Ga and one Al, with O in place of the N (built at H167 and N4), 1.2 Å into the Al₀.₂₅Ga₀.₇₅N from interface 2: Ga18, bonded to the added O, with bonds to three N and one O"], "about": "XPS binding energies by ΔSCF in VASP 6.6.1, with plane waves to 420 eV and PAW potentials, in the screened hybrid HSE06, the meta-GGA r²SCAN and the GGA PBEsol, each self-consistent. A binding energy is the total energy with one core electron taken from one atom, less the ground state's, with the atoms held. The valence electrons relax about the hole. The hole is spherical and has no spin, and the other core electrons are frozen, so there are no multiplets, spin–orbit splittings, satellites or widths. The structures were relaxed beforehand in our DFT code's HSE06. The runs have the one k-point (¼, ¼, ¼). The electron leaves the cell, and the hole's periodic images are removed by this study's own solution of Komsa and Pasquarello's model, with the layers' calculated optical permittivities. That leaves a lone hole at its nearest interface, with the thick layer on each side going on for ever, and with any layer of under 8.5 Å between them as it is. No layer has free carriers. The defect has the lowest form that a search found near its site, from starts that were built by rule or proposed by learned potentials. It's named as it was built, and its bonds show what it became. Only a few of the added and near atoms have a hole. Most near ones were picked for a bond to an added atom or for the largest change of their potential in our DFT code, so they aren't typical. Each charge has the spin that a search for lower electronic states found in our DFT code, and keeps it with the hole. Of the charges that stayed at the defect, those given are up to three that HSE06 has lowest as the Fermi level crosses the gap of Al₀.₂₅Ga₀.₇₅N, with the one at its top, and the neutral one of a bare O vacancy. None under −4 was tried, and those over +4 only for some impurities and added protons. The defect's own images are removed by that model too, with static permittivities, and its cell is lined up with the clean stack at the far atoms. Each binding energy is calculated as a difference from the same line in a gas. A shift uses no measured value. The valence edge of Al₀.₂₅Ga₀.₇₅N is its bulk's, at the layer's middle in the clean stack, in each functional's own bands, and a crystal's includes spin–orbit coupling. Its distance from this cell's last filled level is our DFT code's, with r²SCAN's for PBEsol. A measurement from the Fermi level is higher by that level's height over the edge. Against measurements, this study's HSE06 values (r²SCAN's at metals) were off on average by 0.32 eV (28.4%) in 55 shifts of atoms at interfaces or defects (with the right sign in 50 of the 51 of 0.3 eV or more), 0.33 eV (12.1%) in 16 shifts between layers (with the right sign in 16 of the 16 of 0.3 eV or more) and 0.42 eV (42% of a typical shift of 1 eV) in 38 lines counted from another element's or from a metal's Fermi level. Our marks are 25% with nine right signs in ten for each of the first two groups, and 0.5 eV for the third. By those, the first misses. Without GeO₂'s values, whose miss led us to change Ge's PAW file, the first group was 0.29 eV (26.6%) off, and the first misses. 49 more measured values have no calculated one. A measured peak's assignment to a bonding is itself often inferred, and some were measured on another shell, as Ga's and Ge's 3d. Of the shifts in the first two groups, Ga's 6 were 0.39 eV (55%) off, too small. As a test of the frozen core, HSE06's shifts between gas molecules were set against all-electron ΔSCF in PySCF: Ga 2p was, on average over 2 shifts, 0.08 eV (5%) too large. Each value is one atom's, in one small model, and atoms of one bonding differ by a few tenths of an eV in a glass. The core is frozen but for the hole."}], "members": [{"member": "0%: a dangling bond on N, backed by three Ga, with O in place of the N (built at H167 and N4), 1.2 Å into the GaN from interface 2: Ga22, bonded to the added O, with bonds to three N and one O", "HSE06": 0.2, "r²SCAN": 0.19, "PBEsol": 0.17}, {"member": "25%: a dangling bond on N, backed by two Ga and one Al, with O in place of the N (built at H167 and N4), 1.2 Å into the Al₀.₂₅Ga₀.₇₅N from interface 2: Ga18, bonded to the added O, with bonds to three N and one O", "HSE06": 0.26, "r²SCAN": 0.24, "PBEsol": 0.23}], "agreement": {"margin": 0.1, "all methods": {"on_each_member's_sign": {"agree": 2, "disagree": 0}, "on_each_pair's_order": {"agree": 0, "disagree": 0, "too_close_to_tell": 1}}, "r²SCAN against HSE06": {"on_each_member's_sign": {"agree": 2, "disagree": 0}, "on_each_pair's_order": {"agree": 0, "disagree": 0, "too_close_to_tell": 1}, "mean_difference": -0.015, "mean_absolute_difference_as_percent_of_the_mean_size": 6.5, "mean_absolute_difference_in_changes_between_members_as_percent_of_their_mean_size": null}, "PBEsol against HSE06": {"on_each_member's_sign": {"agree": 2, "disagree": 0}, "on_each_pair's_order": {"agree": 0, "disagree": 0, "too_close_to_tell": 1}, "mean_difference": -0.03, "mean_absolute_difference_as_percent_of_the_mean_size": 13.0, "mean_absolute_difference_in_changes_between_members_as_percent_of_their_mean_size": null}}}, {"quantity": "the change that the defect makes in an atom's O 1s binding energy, in eV, with the defect in charge 0", "methods_and_checks": [{"for": ["0%: a dangling bond on N, backed by three Ga, with O in place of the N (built at H167 and N4), 1.2 Å into the GaN from interface 2: O242, 3.4 Å from the defect's centre, with bonds to three Al"], "about": "XPS binding energies by ΔSCF in VASP 6.6.1, with plane waves to 420 eV and PAW potentials, in the screened hybrid HSE06, the meta-GGA r²SCAN and the GGA PBEsol, each self-consistent. A binding energy is the total energy with one core electron taken from one atom, less the ground state's, with the atoms held. The valence electrons relax about the hole. The hole is spherical and has no spin, and the other core electrons are frozen, so there are no multiplets, spin–orbit splittings, satellites or widths. The structures were relaxed beforehand in our DFT code's HSE06. The runs have the one k-point (¼, ¼, ¼). The electron leaves the cell, and the hole's periodic images are removed by this study's own solution of Komsa and Pasquarello's model, with the layers' calculated optical permittivities. That leaves a lone hole at its nearest interface, with the thick layer on each side going on for ever, and with any layer of under 8.5 Å between them as it is. No layer has free carriers. The defect has the lowest form that a search found near its site, from starts that were built by rule or proposed by learned potentials. It's named as it was built, and its bonds show what it became. Only a few of the added and near atoms have a hole. Most near ones were picked for a bond to an added atom or for the largest change of their potential in our DFT code, so they aren't typical. Each charge has the spin that a search for lower electronic states found in our DFT code, and keeps it with the hole. Of the charges that stayed at the defect, those given are up to three that HSE06 has lowest as the Fermi level crosses the gap of GaN, with the one at its top, and the neutral one of a bare O vacancy. None under −4 was tried, and those over +4 only for some impurities and added protons. The defect's own images are removed by that model too, with static permittivities, and its cell is lined up with the clean stack at the far atoms. Each binding energy is calculated as a difference from the same line in a gas, and put on an absolute scale by the measured O 1s at 539.9 eV in H₂O (as given in Huang, J. Chem. Theory Comput., 20, 7990, 2024). A shift uses no measured value. The valence edge of GaN is its bulk's, at the layer's middle in the clean stack, in each functional's own bands, and a crystal's includes spin–orbit coupling. Its distance from this cell's last filled level is our DFT code's, with r²SCAN's for PBEsol. A measurement from the Fermi level is higher by that level's height over the edge. Against measurements, this study's HSE06 values (r²SCAN's at metals) were off on average by 0.32 eV (28.4%) in 55 shifts of atoms at interfaces or defects (with the right sign in 50 of the 51 of 0.3 eV or more), 0.33 eV (12.1%) in 16 shifts between layers (with the right sign in 16 of the 16 of 0.3 eV or more) and 0.42 eV (42% of a typical shift of 1 eV) in 38 lines counted from another element's or from a metal's Fermi level. Our marks are 25% with nine right signs in ten for each of the first two groups, and 0.5 eV for the third. By those, the first misses. Without GeO₂'s values, whose miss led us to change Ge's PAW file, the first group was 0.29 eV (26.6%) off, and the first misses. 49 more measured values have no calculated one. A measured peak's assignment to a bonding is itself often inferred, and some were measured on another shell, as Ga's and Ge's 3d. Of the shifts in the first two groups, O's 12 were 0.50 eV (32.1%) off. As a test of the frozen core, HSE06's shifts between gas molecules were set against all-electron ΔSCF in PySCF: O 1s was, on average over 15 shifts, 0.02 eV (1%) off. Each value is one atom's, in one small model, and atoms of one bonding differ by a few tenths of an eV in a glass. The core is frozen but for the hole."}, {"for": ["25%: a dangling bond on N, backed by two Ga and one Al, with O in place of the N (built at H167 and N4), 1.2 Å into the Al₀.₂₅Ga₀.₇₅N from interface 2: O242, 3.3 Å from the defect's centre, with bonds to three Al"], "about": "XPS binding energies by ΔSCF in VASP 6.6.1, with plane waves to 420 eV and PAW potentials, in the screened hybrid HSE06, the meta-GGA r²SCAN and the GGA PBEsol, each self-consistent. A binding energy is the total energy with one core electron taken from one atom, less the ground state's, with the atoms held. The valence electrons relax about the hole. The hole is spherical and has no spin, and the other core electrons are frozen, so there are no multiplets, spin–orbit splittings, satellites or widths. The structures were relaxed beforehand in our DFT code's HSE06. The runs have the one k-point (¼, ¼, ¼). The electron leaves the cell, and the hole's periodic images are removed by this study's own solution of Komsa and Pasquarello's model, with the layers' calculated optical permittivities. That leaves a lone hole at its nearest interface, with the thick layer on each side going on for ever, and with any layer of under 8.5 Å between them as it is. No layer has free carriers. The defect has the lowest form that a search found near its site, from starts that were built by rule or proposed by learned potentials. It's named as it was built, and its bonds show what it became. Only a few of the added and near atoms have a hole. Most near ones were picked for a bond to an added atom or for the largest change of their potential in our DFT code, so they aren't typical. Each charge has the spin that a search for lower electronic states found in our DFT code, and keeps it with the hole. Of the charges that stayed at the defect, those given are up to three that HSE06 has lowest as the Fermi level crosses the gap of Al₀.₂₅Ga₀.₇₅N, with the one at its top, and the neutral one of a bare O vacancy. None under −4 was tried, and those over +4 only for some impurities and added protons. The defect's own images are removed by that model too, with static permittivities, and its cell is lined up with the clean stack at the far atoms. Each binding energy is calculated as a difference from the same line in a gas, and put on an absolute scale by the measured O 1s at 539.9 eV in H₂O (as given in Huang, J. Chem. Theory Comput., 20, 7990, 2024). A shift uses no measured value. The valence edge of Al₀.₂₅Ga₀.₇₅N is its bulk's, at the layer's middle in the clean stack, in each functional's own bands, and a crystal's includes spin–orbit coupling. Its distance from this cell's last filled level is our DFT code's, with r²SCAN's for PBEsol. A measurement from the Fermi level is higher by that level's height over the edge. Against measurements, this study's HSE06 values (r²SCAN's at metals) were off on average by 0.32 eV (28.4%) in 55 shifts of atoms at interfaces or defects (with the right sign in 50 of the 51 of 0.3 eV or more), 0.33 eV (12.1%) in 16 shifts between layers (with the right sign in 16 of the 16 of 0.3 eV or more) and 0.42 eV (42% of a typical shift of 1 eV) in 38 lines counted from another element's or from a metal's Fermi level. Our marks are 25% with nine right signs in ten for each of the first two groups, and 0.5 eV for the third. By those, the first misses. Without GeO₂'s values, whose miss led us to change Ge's PAW file, the first group was 0.29 eV (26.6%) off, and the first misses. 49 more measured values have no calculated one. A measured peak's assignment to a bonding is itself often inferred, and some were measured on another shell, as Ga's and Ge's 3d. Of the shifts in the first two groups, O's 12 were 0.50 eV (32.1%) off. As a test of the frozen core, HSE06's shifts between gas molecules were set against all-electron ΔSCF in PySCF: O 1s was, on average over 15 shifts, 0.02 eV (1%) off. Each value is one atom's, in one small model, and atoms of one bonding differ by a few tenths of an eV in a glass. The core is frozen but for the hole."}], "members": [{"member": "0%: a dangling bond on N, backed by three Ga, with O in place of the N (built at H167 and N4), 1.2 Å into the GaN from interface 2: O242, 3.4 Å from the defect's centre, with bonds to three Al", "HSE06": -0.07, "r²SCAN": -0.07, "PBEsol": -0.08}, {"member": "25%: a dangling bond on N, backed by two Ga and one Al, with O in place of the N (built at H167 and N4), 1.2 Å into the Al₀.₂₅Ga₀.₇₅N from interface 2: O242, 3.3 Å from the defect's centre, with bonds to three Al", "HSE06": -0.06, "r²SCAN": -0.06, "PBEsol": -0.07}], "agreement": {"margin": 0.1, "all methods": {"on_each_member's_sign": {"agree": 0, "disagree": 0, "too_close_to_tell": 2}, "on_each_pair's_order": {"agree": 0, "disagree": 0, "too_close_to_tell": 1}}, "r²SCAN against HSE06": {"on_each_member's_sign": {"agree": 0, "disagree": 0, "too_close_to_tell": 2}, "on_each_pair's_order": {"agree": 0, "disagree": 0, "too_close_to_tell": 1}, "mean_difference": 0.0, "mean_absolute_difference_as_percent_of_the_mean_size": null, "mean_absolute_difference_in_changes_between_members_as_percent_of_their_mean_size": null}, "PBEsol against HSE06": {"on_each_member's_sign": {"agree": 0, "disagree": 0, "too_close_to_tell": 2}, "on_each_pair's_order": {"agree": 0, "disagree": 0, "too_close_to_tell": 1}, "mean_difference": -0.01, "mean_absolute_difference_as_percent_of_the_mean_size": null, "mean_absolute_difference_in_changes_between_members_as_percent_of_their_mean_size": null}}}, {"quantity": "the added atom's O 1s binding energy from the valence edge of the first layer, in eV, with the defect in charge 0", "methods_and_checks": [{"for": ["0%: a dangling bond on N, backed by three Ga, with O in place of the N (built at H167 and N4), 1.2 Å into the GaN from interface 2: O286, added, with bonds to three Ga"], "about": "XPS binding energies by ΔSCF in VASP 6.6.1, with plane waves to 420 eV and PAW potentials, in the screened hybrid HSE06, the meta-GGA r²SCAN and the GGA PBEsol, each self-consistent. A binding energy is the total energy with one core electron taken from one atom, less the ground state's, with the atoms held. The valence electrons relax about the hole. The hole is spherical and has no spin, and the other core electrons are frozen, so there are no multiplets, spin–orbit splittings, satellites or widths. The structures were relaxed beforehand in our DFT code's HSE06. The runs have the one k-point (¼, ¼, ¼). The electron leaves the cell, and the hole's periodic images are removed by this study's own solution of Komsa and Pasquarello's model, with the layers' calculated optical permittivities. That leaves a lone hole at its nearest interface, with the thick layer on each side going on for ever, and with any layer of under 8.5 Å between them as it is. No layer has free carriers. The defect has the lowest form that a search found near its site, from starts that were built by rule or proposed by learned potentials. It's named as it was built, and its bonds show what it became. Only a few of the added and near atoms have a hole. Most near ones were picked for a bond to an added atom or for the largest change of their potential in our DFT code, so they aren't typical. Each charge has the spin that a search for lower electronic states found in our DFT code, and keeps it with the hole. Of the charges that stayed at the defect, those given are up to three that HSE06 has lowest as the Fermi level crosses the gap of GaN, with the one at its top, and the neutral one of a bare O vacancy. None under −4 was tried, and those over +4 only for some impurities and added protons. The defect's own images are removed by that model too, with static permittivities, and its cell is lined up with the clean stack at the far atoms. Each binding energy is calculated as a difference from the same line in a gas, and put on an absolute scale by the measured O 1s at 539.9 eV in H₂O (as given in Huang, J. Chem. Theory Comput., 20, 7990, 2024). A shift uses no measured value. The valence edge of GaN is its bulk's, at the layer's middle in the clean stack, in each functional's own bands, and a crystal's includes spin–orbit coupling. Its distance from this cell's last filled level is our DFT code's, with r²SCAN's for PBEsol. A measurement from the Fermi level is higher by that level's height over the edge. Against measurements, this study's HSE06 values (r²SCAN's at metals) were off on average by 0.32 eV (28.4%) in 55 shifts of atoms at interfaces or defects (with the right sign in 50 of the 51 of 0.3 eV or more), 0.33 eV (12.1%) in 16 shifts between layers (with the right sign in 16 of the 16 of 0.3 eV or more) and 0.42 eV (42% of a typical shift of 1 eV) in 38 lines counted from another element's or from a metal's Fermi level. Our marks are 25% with nine right signs in ten for each of the first two groups, and 0.5 eV for the third. By those, the first misses. Without GeO₂'s values, whose miss led us to change Ge's PAW file, the first group was 0.29 eV (26.6%) off, and the first misses. 49 more measured values have no calculated one. A measured peak's assignment to a bonding is itself often inferred, and some were measured on another shell, as Ga's and Ge's 3d. Of the shifts in the first two groups, O's 12 were 0.50 eV (32.1%) off. As a test of the frozen core, HSE06's shifts between gas molecules were set against all-electron ΔSCF in PySCF: O 1s was, on average over 15 shifts, 0.02 eV (1%) off. Each value is one atom's, in one small model, and atoms of one bonding differ by a few tenths of an eV in a glass. The core is frozen but for the hole."}, {"for": ["25%: a dangling bond on N, backed by two Ga and one Al, with O in place of the N (built at H167 and N4), 1.2 Å into the Al₀.₂₅Ga₀.₇₅N from interface 2: O286, added, with bonds to two Ga and one Al"], "about": "XPS binding energies by ΔSCF in VASP 6.6.1, with plane waves to 420 eV and PAW potentials, in the screened hybrid HSE06, the meta-GGA r²SCAN and the GGA PBEsol, each self-consistent. A binding energy is the total energy with one core electron taken from one atom, less the ground state's, with the atoms held. The valence electrons relax about the hole. The hole is spherical and has no spin, and the other core electrons are frozen, so there are no multiplets, spin–orbit splittings, satellites or widths. The structures were relaxed beforehand in our DFT code's HSE06. The runs have the one k-point (¼, ¼, ¼). The electron leaves the cell, and the hole's periodic images are removed by this study's own solution of Komsa and Pasquarello's model, with the layers' calculated optical permittivities. That leaves a lone hole at its nearest interface, with the thick layer on each side going on for ever, and with any layer of under 8.5 Å between them as it is. No layer has free carriers. The defect has the lowest form that a search found near its site, from starts that were built by rule or proposed by learned potentials. It's named as it was built, and its bonds show what it became. Only a few of the added and near atoms have a hole. Most near ones were picked for a bond to an added atom or for the largest change of their potential in our DFT code, so they aren't typical. Each charge has the spin that a search for lower electronic states found in our DFT code, and keeps it with the hole. Of the charges that stayed at the defect, those given are up to three that HSE06 has lowest as the Fermi level crosses the gap of Al₀.₂₅Ga₀.₇₅N, with the one at its top, and the neutral one of a bare O vacancy. None under −4 was tried, and those over +4 only for some impurities and added protons. The defect's own images are removed by that model too, with static permittivities, and its cell is lined up with the clean stack at the far atoms. Each binding energy is calculated as a difference from the same line in a gas, and put on an absolute scale by the measured O 1s at 539.9 eV in H₂O (as given in Huang, J. Chem. Theory Comput., 20, 7990, 2024). A shift uses no measured value. The valence edge of Al₀.₂₅Ga₀.₇₅N is its bulk's, at the layer's middle in the clean stack, in each functional's own bands, and a crystal's includes spin–orbit coupling. Its distance from this cell's last filled level is our DFT code's, with r²SCAN's for PBEsol. A measurement from the Fermi level is higher by that level's height over the edge. Against measurements, this study's HSE06 values (r²SCAN's at metals) were off on average by 0.32 eV (28.4%) in 55 shifts of atoms at interfaces or defects (with the right sign in 50 of the 51 of 0.3 eV or more), 0.33 eV (12.1%) in 16 shifts between layers (with the right sign in 16 of the 16 of 0.3 eV or more) and 0.42 eV (42% of a typical shift of 1 eV) in 38 lines counted from another element's or from a metal's Fermi level. Our marks are 25% with nine right signs in ten for each of the first two groups, and 0.5 eV for the third. By those, the first misses. Without GeO₂'s values, whose miss led us to change Ge's PAW file, the first group was 0.29 eV (26.6%) off, and the first misses. 49 more measured values have no calculated one. A measured peak's assignment to a bonding is itself often inferred, and some were measured on another shell, as Ga's and Ge's 3d. Of the shifts in the first two groups, O's 12 were 0.50 eV (32.1%) off. As a test of the frozen core, HSE06's shifts between gas molecules were set against all-electron ΔSCF in PySCF: O 1s was, on average over 15 shifts, 0.02 eV (1%) off. Each value is one atom's, in one small model, and atoms of one bonding differ by a few tenths of an eV in a glass. The core is frozen but for the hole."}], "members": [{"member": "0%: a dangling bond on N, backed by three Ga, with O in place of the N (built at H167 and N4), 1.2 Å into the GaN from interface 2: O286, added, with bonds to three Ga", "HSE06": 529.17, "r²SCAN": 529.73, "PBEsol": 530.04}, {"member": "25%: a dangling bond on N, backed by two Ga and one Al, with O in place of the N (built at H167 and N4), 1.2 Å into the Al₀.₂₅Ga₀.₇₅N from interface 2: O286, added, with bonds to two Ga and one Al", "HSE06": 529.06, "r²SCAN": 529.64, "PBEsol": 529.95}], "agreement": {"margin": 0.1, "all methods": {"on_each_member's_sign": {"agree": 2, "disagree": 0}, "on_each_pair's_order": {"agree": 0, "disagree": 0, "too_close_to_tell": 1}}, "r²SCAN against HSE06": {"on_each_member's_sign": {"agree": 2, "disagree": 0}, "on_each_pair's_order": {"agree": 0, "disagree": 0, "too_close_to_tell": 1}, "mean_difference": 0.57, "mean_absolute_difference_as_percent_of_the_mean_size": 0.1, "mean_absolute_difference_in_changes_between_members_as_percent_of_their_mean_size": 18.2}, "PBEsol against HSE06": {"on_each_member's_sign": {"agree": 2, "disagree": 0}, "on_each_pair's_order": {"agree": 0, "disagree": 0, "too_close_to_tell": 1}, "mean_difference": 0.88, "mean_absolute_difference_as_percent_of_the_mean_size": 0.2, "mean_absolute_difference_in_changes_between_members_as_percent_of_their_mean_size": 18.2}}}]}